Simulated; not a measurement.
{"formula": "BiSbTe3", "space_group": "P2_1/m", "property": "dielectric response", "method": {"name": "r²SCAN perturbation theory for the field, and r²SCAN+rVV10 finite displacements for the vibrations, at 0 K", "program": "dft", "known_error": "In our tests of r²SCAN on salts of Pb or Bi, without spin–orbit coupling, the static permittivity was typically 17% from the measured one and up to 68% (12 crystals), and the electronic permittivity was typically 26% too low where it was over 10 (6 crystals)."}, "notes": ["The indices and the reflectance, at normal incidence, hold well below the gap and above the vibrations, and the polarisability is by Clausius and Mossotti's relation. A single permittivity is a mean over directions, and the single index and the reflectance follow from the mean electronic permittivity. The principal indices are listed lowest first, and the birefringence is their spread.", "Tensors have x along a and y in the plane of a and b, and a Born tensor is that of the atom at its site's listed position, with a row for each direction of the field. An element's sites are numbered in the structure's order.", "The listed frequencies are harmonic, at Γ and transverse, with each degenerate set given once. Stability away from Γ wasn't calculated.", "The remaining notes are on the crystal's structure and ground state.", "The ground state's two gaps alone don't show whether spin–orbit coupling has inverted the bands.", "Without spin–orbit coupling, the gap in r²SCAN+rVV10 of a compound of Pb, Bi or Po can be far wider than the real one, as it is in PbTe and Bi₂Te₃.", "With spin–orbit coupling a gap in r²SCAN+rVV10 is usually too narrow, unless the bands are inverted, so it needn't be nearer the real one than the gap without."], "caution": "Some of these results are doubtful; see the notes after them.", "structure": {"cell": {"a": 7.435, "b": 4.305, "c": 11.295, "beta": 100.95}, "sites": [["Bi", "2e", 0.1388, 0.25, 0.1425], ["Sb", "2e", 0.2649, 0.25, 0.5002], ["Te", "2e", 0.5365, 0.25, 0.3373], ["Te", "2e", 0.7418, 0.25, 0.0193], ["Te", "2e", 0.9635, 0.25, 0.6655]], "relaxed_in": "r²SCAN+rVV10", "starting_structure": "a calculated one from the Alexandria database"}, "values": {"static_permittivity": 71.8, "electronic_permittivity": 22.1, "ionic_permittivity": 49.8, "refractive_index": 4.7, "principal_refractive_indices": [4.108, 4.813, 5.118], "birefringence": 1.009, "reflectance_below_the_gap": 0.421, "electronic_polarisability_Å3_per_formula_unit": 37.1, "static_permittivity_tensor": [[40.7, 0, 17.1], [0, 99.5, 0], [17.1, 0, 75.3]], "electronic_permittivity_tensor": [[18.1, 0, 2.5], [0, 26.2, 0], [2.5, 0, 21.9]], "born_charges_e": [{"site": "Bi", "mean": 5.39, "tensor": [[1.81, 0, 1.54], [0, 6.12, 0], [1.44, 0, 8.25]]}, {"site": "Sb", "mean": 5.7, "tensor": [[6.23, 0, 0.27], [0, 7.63, 0], [0.27, 0, 3.25]]}, {"site": "Te1", "mean": -3.6, "tensor": [[-3.89, 0, -1.17], [0, -3.62, 0], [-1.31, 0, -3.29]]}, {"site": "Te2", "mean": -2.87, "tensor": [[-1.27, 0, -0.54], [0, -3.71, 0], [-0.96, 0, -3.63]]}, {"site": "Te3", "mean": -4.62, "tensor": [[-2.88, 0, -0.09], [0, -6.41, 0], [0.57, 0, -4.58]]}], "infrared_active_frequencies_cm-1": [32, 37, 50, 68, 86, 94, 95, 103, 109, 111, 139, 166], "permittivity_that_each_adds": [1.87, 5.12, 10.8, 22.0, 3.61, 3.73, 0.0, 0.62, 0.22, 1.38, 0.23, 0.24], "other_optical_frequencies_cm-1": [29, 39, 56, 58, 63, 69, 74, 87, 93, 97, 103, 107, 118, 137, 150], "highest_polar_longitudinal_frequency_cm-1": 171}, "measured": ["Measured on BiSbTe3 (alloy, R-3m): highest zone-centre phonon 155.5 cm⁻¹ (Raman)."], "ground_state": {"method": "r²SCAN+rVV10", "program": "dft", "energy_above_hull_meV_per_atom": 40, "magnetic_order": "none"}, "notes_on_the_results": {"notes": ["The least direct gap is only 0.76 eV in r²SCAN, whose gaps are usually too narrow, and spin–orbit coupling is left out, so the electronic permittivity and the figures that follow from it may be far off.", "Of the 49.8 that the ions add to the mean permittivity, 22.0 comes from the vibration at 68 cm⁻¹ (kinetic energy 55% Te, 24% Sb and 21% Bi), 10.8 from that at 50 cm⁻¹ (45% Te, 40% Bi and 16% Sb) and 5.12 from that at 37 cm⁻¹ (42% Te, 35% Bi and 23% Sb). The lowest vibration that adds 0.1 or more is at 32 cm⁻¹ (38% Sb, 32% Bi and 30% Te), and adds 1.87. The polar vibrations' mean frequency, weighted by what each adds and taken over inverse squares, is 56 cm⁻¹.", "The lowest optical vibration's kinetic energy is 51% Bi and 41% Te, and the highest one's 65% Sb and 30% Te.", "Spin–orbit coupling more than halves the gap in r²SCAN+rVV10, so these values, which leave it out, may be far off.", "The structure's symmetry forbids piezoelectricity.", "The remaining notes are on the crystal's structure and ground state.", "Another structure of this formula, one from the Materials Project in space group R3m, lies 34 meV per atom below the crystal."]}, "run_times": {"this_property": ["r²SCAN+rVV10 finite-difference Γ-point phonons with their ground state (10 atoms, 120 k-points): 2.7 min on 16 vCPUs (AMD EPYC).", "r²SCAN DFPT permittivity and Born charges with their ground state (10 atoms, 120 k-points, further k-points of its own for the field's response): 2.1 min on 16 vCPUs (AMD EPYC).", "Together these used 76 vCPU-minutes."]}}